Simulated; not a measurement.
{"formula": "ScS", "space_group": "Fm-3m", "property": "dilute substitutional solute", "of": {"solute": "Sn"}, "method": {"name": "r²SCAN supercell, relaxed in a fixed cell and corrected for its strain", "program": "dft", "known_error": "In pure non-magnetic metals, plain r²SCAN missed 22 measured heats of solution by 0.13 eV on average and up to 0.5, 32 changes of volume by 0.6 Å³ and up to 3.8, with transition metals' the worst, and 18 bindings with a vacancy by 0.07 eV and up to 0.2, and all three heats at saturation were 0.3 to 0.7 eV too high; no compound was checked."}, "notes": ["One atom of Sn took the place of one of S or Sc in a supercell of 54 atoms that repeats every 11.0 Å, and the atoms were relaxed in the fixed cell. Each of two unlike sites was calculated.", "The remaining notes are on the crystal's structure and ground state.", "A real form can lie above another if it is made at high pressure or temperature. DFT can also misrank two forms, as r²SCAN puts rutile above anatase, and hcp Co above bcc."], "caution": "Some of these results are doubtful; see the notes after them.", "values": {"replaces": "S", "heat_of_solution_from_its_element_eV": -0.43, "chemical_potential_of_the_replaced_atom_for_that_heat_from_its_element_eV": -4.1, "heat_of_solution_at_saturation_eV": 1.08, "change_of_volume_Å3_per_solute_atom": 15.2, "strongest_binding_with_a_neighbouring_vacancy_that_is_not_rare_at_that_chemical_potential_eV": -0.03, "that_vacancy_is_of": "S"}, "structure": {"cell": {"a": 5.209}, "sites": [["Sc", "4a", 0, 0, 0], ["S", "4b", 0.5, 0.5, 0.5]], "relaxed_in": "r²SCAN", "starting_structure": "a calculated one from the Materials Project"}, "ground_state": {"method": "r²SCAN", "program": "dft", "energy_above_hull_meV_per_atom": 16, "magnetic_order": "none"}, "notes_on_the_results": {"notes": ["Its heat of solution on S is −0.43 eV, counted from grey Sn (space group Fd-3m), so dissolving it gives off heat. That is for the growth of the host that favours the solute most, with a chemical potential, counted from the element at 0 K, of −4.10 eV for S, in equilibrium with solid Sc₆S₅ from Alexandria. The heat would be 3.78 eV on Sc, in the growth that favours each. So those differences needn't be site preferences. The Sn prefers the site of S to that of Sc by 5.05 eV where the host is grown poorest in S, and the site of S to that of Sc by 3.38 eV where it is poorest in Sc. At saturation the heat on S is 1.08 eV, with chemical potentials, counted from the elements at 0 K, of −0.67 eV for Sn and −3.26 eV for S, in equilibrium with solid Sc₅S₆ from Alexandria and solid Sc₅Sn₃S (structure by analogy). That heat depends on how stable solid Sc₅S₆ and solid Sc₅Sn₃S really are, for which only a predicted structure was used. The higher the heat at saturation, the less dissolves. r²SCAN puts grey tin about 0.1 eV too low beside the metal, which raises a heat that is counted from it.", "With the Sn on S, relaxing moves the nearest atoms: 6 Sc by 0.13 Å outwards. The Sn stays on the site, and as nearest neighbours has 6 Sc at 2.74 Å. By the cell's stress and the host's bulk modulus, each atom of Sn would swell the crystal by 15.2 Å³, or 86% of a mean atom's volume. For the fixed cell's strain, 0.05 eV has been taken off its energy there. For a large misfit, larger cells changed the heats by up to 0.2 eV in our three tests, and may change them by more. This state has no moments, and no run started with one on the solute.", "On Sc the Sn would change the volume by +13.9 Å³, and has 6 S at 2.70 Å.", "Its binding energy with a vacancy of S at 3.68 Å is −0.03 eV, which is too little to tell from none. There the Sn, which is on S, moves 0.06 Å towards the empty site. With other neighbours it is −0.23 eV for Sc at 2.60 Å. Each is counted from the solute and the vacancy in cells of their own, with every cell corrected for its strain. A lone vacancy takes 0.14 eV on S and 0.76 eV on Sc, in the growth for which the heat of solution is given. A kind that takes over 0.3 eV more than the cheapest is rare, and its binding doesn't count.", "No site between the atoms was calculated. Each cell was relaxed again after the Sn, or a lone vacancy's neighbour, had been pushed 0.3 Å off its place, so that no symmetry could hold it. That gained no more than 0.02 eV. A lower form may still have been missed. Zero-point motion and the entropy of vibrations are left out.", "The remaining notes are on the crystal's structure and ground state.", "The crystal lies 16 meV per atom above another structure of this formula, one built by analogy with a form of ScTe, in space group P6_3/mmc."]}, "run_times": {"this_property": ["Choice of a supercell: 4 s on 16 vCPUs (AMD EPYC).", "r²SCAN single point (2 atoms, 18×18×18 k-mesh): 4 s on 4 vCPUs (AMD EPYC).", "r²SCAN single point, 2 runs (2 atoms, 18×18×18 k-mesh): 7 s each on 4 vCPUs (AMD EPYC).", "r²SCAN single point, 12 runs: from 8 s (53 atoms, 16 k-points, spin-polarised) to 2.0 min (53 atoms, 6×6×6 k-mesh) on 16 vCPUs (AMD EPYC), summing to 6.9 min.", "r²SCAN relaxation in a fixed cell, 18 runs (16 k-points): from 10 s to 47 s (both of those: 54 atoms, 5 steps) on 16 vCPUs (AMD EPYC), summing to 7.4 min.", "Together these used 3.8 vCPU-hours.", "Its runs, timed or not, include those on the perfect crystal, but not any shared ones behind its elements' energies and its competing phases."]}}